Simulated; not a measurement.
{"formula": "Li2O2", "space_group": "C2/m", "property": "point defect", "of": {"defect": "O vacancy"}, "method": {"name": "DD-RSH-CAM supercell at one k-point, with the atoms held where r²SCAN left them after a search in PBEsol, and corrected for its size", "program": "VASP 6.6.1, with our DFT code for the band gap and the permittivities, and pydefect 0.10.1 for the correction", "known_error": "Seven anion vacancies' levels were 0.2 eV from measured ones on average."}, "notes": ["Charges from +2 to −4 were calculated, in a supercell of 96 atoms whose images lie 10.4 Å apart. There, at one mean-value k-point, away from Γ, VASP relaxed twelve defect structures with PBEsol, and then, with r²SCAN, the best at each charge that the defect held. A relaxation stops, often at its first step in the second functional, once it is predicted to gain under 4 meV more in the first or 8 meV in the second, and that gain is counted. One that runs out of steps may have up to 50 meV left. The size correction (after Kumagai and Oba) uses a static permittivity of 4.3 to 10.1 by axis.", "The remaining notes are on the crystal's structure and ground state.", "The gap in r²SCAN is typically 20 to 30% too narrow, by our tests."], "caution": "Some of these results are doubtful; see the notes after them.", "values": {"stable_charges": null, "transition_levels": null}, "structure": {"cell": {"a": 5.631, "b": 3.473, "c": 3.885, "beta": 112.48}, "sites": [["Li", "4i", 0.2167, 0, 0.2509], ["O", "4i", 0.1133, 0, 0.6837]], "relaxed_in": "r²SCAN", "starting_structure": "a calculated one from the Alexandria database"}, "ground_state": {"method": "r²SCAN", "program": "our DFT code", "energy_above_hull_meV_per_atom": 22, "magnetic_order": "none"}, "notes_on_the_results": {"notes": ["VASP then ran DD-RSH-CAM on five of the defect's structures and on the perfect cell, with the atoms held. Those are the states that were stable in r²SCAN or might become so, and the hybrid hasn't tested any other charge. The valence-band top is the perfect cell's highest level, moved by r²SCAN's step from its k-point to the true top, and the gap of 8.1 eV is DD-RSH-CAM's by our DFT code. DD-RSH-CAM's share of exact exchange falls from 100% at short range to 37% at long range, which is the inverse of the crystal's electronic permittivity, and is half way between at 0.3 Å.", "Its levels in DD-RSH-CAM aren't settled, since not every run finished soundly.", "Counting from the valence-band top, the study from r²SCAN's energies, in HSE06's gap of 4.9 eV, has (0/−1) at 2.62 eV; (−1/−3) at 3.52 eV; (−3/−4) at 4.04 eV. That puts (0/−1) 2.28 eV, (−1/−3) 1.38 eV and (−3/−4) 0.86 eV below HSE06's conduction-band bottom. Not all of that study's levels are settled.", "These further numbers aren't settled. By DD-RSH-CAM's own states, at 0, −1, −3 and −4, (0/−1) lies 3.34 eV below the conduction-band bottom, and (−1/−4) lies 2.50 eV below the conduction-band bottom.", "The remaining notes are on the crystal's structure and ground state.", "The crystal lies 22 meV per atom above another structure of this formula, one from the Materials Project in space group P6_3/mmc."]}, "run_times": {"this_property": ["Our DFT code, r²SCAN DFPT permittivity and Born charges with their ground state (4 atoms, 245 k-points, further k-points of its own for the field's response): 8 s on 4 vCPUs (AMD EPYC).", "Our DFT code, RPA@r²SCAN dielectric matrix at one q-point with its ground state (4 atoms, 12 k-points, 315 empty bands, 150 eV screening cutoff): 3 s on 4 vCPUs (AMD EPYC).", "Our DFT code, DD-RSH-CAM single point (4 atoms, 144 k-points): 8 s on 16 vCPUs (AMD EPYC).", "Our DFT code, DD-RSH-CAM's screened stand-in single point with band energies (4 atoms, 144 k-points, bands at 2 k-points): 10 s on 16 vCPUs (AMD EPYC).", "Our DFT code, r²SCAN single point (4 atoms, 245 k-points): 5 s on 4 vCPUs (AMD EPYC).", "Our DFT code, HSE06 single point with band energies (4 atoms, 144 k-points, bands at 2 k-points): 8 s on 16 vCPUs (AMD EPYC).", "Our DFT code, r²SCAN single point with band energies (4 atoms, 567 k-points, bands at 4 k-points): 6 s on 4 vCPUs (AMD EPYC).", "Our DFT code, r²SCAN DFPT Γ-point phonons, permittivity and Born charges with their ground state (4 atoms, 245 k-points, further k-points of its own for the field's response): 15 s on 4 vCPUs (AMD EPYC).", "pydefect, finite-size charge corrections, 18 runs: 2 to 4 s each on 4 vCPUs (AMD EPYC), summing to 51 s.", "Its runs, timed or not, include those on the perfect crystal, and the semilocal search for the defect's structures."]}}